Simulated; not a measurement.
{"formula": "YbFeOSe", "space_group": "P6_3mc", "property": "band gap", "method": {"name": "HSE06, without phonons or spin–orbit coupling", "program": "dft", "known_error": "In our tests on 44 magnetic insulators of 3d metals, HSE06 missed the measured gap, mostly an edge of absorption, by 0.7 eV on average, and was usually too wide."}, "notes": ["Whether the gap is direct is judged in the zone of the magnetic cell, which is twice as large as the crystal's primitive cell and folds its bands.", "HSE06 can hold up moments and open a false gap in a compound that is really a metal, as many with one d electron or a mixed valence are.", "HSE06 with spin–orbit coupling isn't set up here for magnets.", "Spin–orbit coupling, which is left out, may change this gap.", "The remaining notes are on the crystal's structure and ground state.", "r²SCAN binds trivalent Yb too weakly, by about 0.6 eV for each Yb atom beyond its usual error, and divalent YbCl₂ by 0.4, in our tests against measurement.", "r²SCAN puts ytterbium's filled 4f states too high, so the real gap may be much wider than r²SCAN's.", "The ground state's two gaps alone don't show whether spin–orbit coupling has inverted the bands.", "r²SCAN can choose the wrong magnetic order, or give one to a crystal that really has none.", "r²SCAN puts the magnetic metals Cr, Fe and Co too low in energy beside many of their compounds, so this crystal's energy above the hull may be too high."], "caution": "The crystal's structure or ground state is in some doubt; see the notes after the results.", "structure": {"cell": {"a": 3.828, "c": 11.267}, "sites": [["Yb", "2b", "1/3", "2/3", 0], ["Fe", "2a", 0, 0, 0.223], ["O", "2a", 0, 0, 0.0565], ["Se", "2b", "1/3", "2/3", 0.3157]], "relaxed_in": "r²SCAN", "starting_structure": "a calculated one from the Alexandria database"}, "values": {"band_gap_eV": 1.48, "gap_type": "indirect, but nearly direct", "least_direct_gap_eV": 1.51, "band_gap_with_spin_orbit_eV": null}, "ground_state": {"method": "r²SCAN", "program": "dft", "energy_above_hull_meV_per_atom": 161, "band_gap_eV": 0.24, "band_gap_with_spin_orbit_eV": 0.08, "magnetic_order": "antiferromagnetic", "kind_of_order_is_decided_in_this_method": false}, "notes_on_the_results": {"notes": ["The remaining notes are on the crystal's structure and ground state.", "The magnetic order is undecided, since the states that were compared may fill their orbitals differently.", "In its magnetic order, a distortion shifts atoms by up to 0.10 Å, which is averaged out in the structure that is given."]}, "run_times": {"this_property": ["HSE06 single point with band energies (16 atoms, 30 k-points, bands at 9 k-points, spin-polarised): 13 min on 16 vCPUs (Intel Xeon)."]}}